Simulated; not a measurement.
{"formula": "C4H10BrNO", "space_group": "P2_1/c", "property": "spin–orbit splittings at the band edges", "method": {"name": "r²SCAN with spin–orbit coupling", "program": "dft", "known_error": "In our tests on 11 semiconductors with no atom heavier than tellurium, r²SCAN's split-off energies were typically 5% under the measured ones (in Carrier and Wei, arXiv:cond-mat/0403409), while its gaps are usually too narrow, and its spin splittings have had only one test against measurement (Sakano et al., arXiv:1205.3005)."}, "notes": ["The bands, and so the gap, were made self-consistent with spin–orbit coupling, with no atom moved.", "The crystal has an inversion, which with time reversal keeps every level twofold, so no band's spins are split.", "The remaining notes are on the crystal's structure and ground state.", "In a crystal of molecules, the gap in r²SCAN+rVV10 was typically 35 to 45% narrower than by G₀W₀ in our tests."], "values": {"r²SCAN_gap_without_the_coupling_eV": 5.44, "r²SCAN_gap_with_the_coupling_eV": 5.37, "valence_top_at": "Γ", "conduction_bottom_at": "Γ", "valence_spin_splitting_meV": 0, "valence_spin_splitting_coefficient_α_eV_Å": 0, "conduction_spin_splitting_meV": 0, "conduction_spin_splitting_coefficient_α_eV_Å": 0}, "structure": {"cell": {"a": 6.037, "b": 10.209, "c": 10.052, "beta": 100.67}, "sites": [["C", "4e", 0.1763, 0.2132, 0.2322], ["C", "4e", 0.1781, 0.527, 0.7079], ["C", "4e", 0.3109, 0.22, 0.1197], ["C", "4e", 0.3121, 0.5073, 0.5966], ["H", "4e", -0.0037, 0.2193, 0.1909], ["H", "4e", -0.0018, 0.531, 0.6663], ["H", "4e", 0.1068, 0.0766, 0.3717], ["H", "4e", 0.2241, 0.2096, 0.8069], ["H", "4e", 0.2289, 0.616, 0.7651], ["H", "4e", 0.269, 0.1893, 0.5637], ["H", "4e", 0.2732, 0.5864, 0.5231], ["H", "4e", 0.3815, 0.083, 0.3579], ["H", "4e", 0.4925, 0.2188, 0.1609], ["H", "4e", 0.4937, 0.5098, 0.6384], ["O", "4e", 0.2553, 0.1136, 0.0281], ["N", "4e", 0.2163, 0.0852, 0.304], ["Br", "4e", 0.2474, 0.6243, 0.0693]], "relaxed_in": "r²SCAN+rVV10", "starting_structure": "a measured one from the Crystallography Open Database"}, "ground_state": {"method": "r²SCAN+rVV10", "program": "dft", "energy_above_hull_meV_per_atom": 153, "magnetic_order": "none"}, "notes_on_the_results": {"notes": ["Without the coupling, neither edge is a threefold level that lies clear of the other bands, so no split-off energy is given."]}, "run_times": {"this_property": ["r²SCAN single point, 2 runs (68 atoms): 14 s (20 k-points) and 67 s (60 k-points) on 4 vCPUs.", "r²SCAN single point with band energies (68 atoms, 20 k-points, bands at 64 k-points): 17 s on 16 vCPUs (AMD EPYC).", "r²SCAN single point with band energies (68 atoms, 20 k-points, bands at 27 k-points): 1.8 min on 4 vCPUs (AMD EPYC 7R43).", "r²SCAN+SOC single point with band energies (68 atoms, 20 k-points, with a search for the band edges over many further k-points): 27 s on 16 vCPUs (AMD EPYC).", "Together these used 24 vCPU-minutes."]}}